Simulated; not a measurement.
{"formula": "NdAgPb", "space_group": "P6_3mc", "property": "surface energy and work function", "of": {"face": "(1 0 -1 0)", "termination": "half a plane of Nd, with AgPb at 1.40 Å beneath it as cut"}, "method": {"name": "r²SCAN on a slab", "program": "our DFT code", "known_error": "In our r²SCAN tests, work functions were 0.2 eV too low on average and up to 0.7 (37 faces of 16 crystals), and five elements' mean surface energies within 21% of measurement; compounds' are untested."}, "notes": ["The surface stress is rough: in our test on one face of a metal, it went from 0.8 to 1.9 N/m with the mesh and the thickness.", "The cut leaves half of one plane on each side, and a face that ends in a whole plane can have very different values.", "The cut breaks 16.0 Nd–Ag (3.16 to 3.69 Å), 16.0 Nd–Pb (3.27 to 3.55 Å), 5.3 Ag–Pb (2.89 Å) and 5.3 Nd–Nd (3.87 Å) bonds per nm², for the two new faces together.", "The slab is bare and stoichiometric. A learned potential (PET-OMat) chose its cut and starting positions, from which r²SCAN relaxed it. A reconstruction may have been missed, and no other thickness was tried.", "The values leave out spin–orbit coupling.", "The remaining notes are on the crystal's structure and ground state.", "Nd is calculated as trivalent, with its 4f electrons held in the core, so their moment and levels are left out. Its PAW file is pslibrary's, regenerated with an added f projector that was set by agreement with VASP.", "The ground state's values with spin–orbit coupling are our DFT code's without it, plus the changes that VASP finds in r²SCAN, since our DFT code can't add it with our PAW files that hold 4f electrons in the core."], "values": {"surface_energy_J_per_m2": 1.2, "work_function_eV": 2.37, "tensile_surface_stress_averaged_over_directions_N_per_m": -0.5, "outer_atoms_move_out_from_slab_middle_A": {"Nd": -0.47}}, "structure": {"cell": {"a": 4.853, "c": 7.733}, "sites": [["Nd", "2a", 0, 0, 0], ["Ag", "2b", "1/3", "2/3", 0.1899], ["Pb", "2b", "1/3", "2/3", 0.7815]], "relaxed_in": "r²SCAN", "starting_structure": "a calculated one from the Materials Project", "slab": {"atoms": 24, "thickness_A": 16.8, "surface_cell": {"a": 4.85, "b": 7.73, "gamma": 90.0}}}, "ground_state": {"method": "r²SCAN", "program": "our DFT code", "energy_above_hull_meV_per_atom": 0, "magnetic_order_without_4f_moments": "none"}, "notes_on_the_results": {"notes": ["Another cut of this face gives 1.18 J/m²."]}, "run_times": {"this_property": ["The learned potential PET-OMat, first guess at the structure, which DFT may not use (6 atoms): 7 s on 4 vCPUs (AMD EPYC).", "The learned potential PET-OMat, screening and relaxations of candidate slabs, 3 runs (at most 112 atoms): from 33 s (1 face) to 2.5 min (12 faces) on 16 vCPUs, summing to 3.7 min.", "Our DFT code, r²SCAN relaxation in a fixed cell, 6 runs (cell with vacuum): from 14 s (12 atoms, 64 k-points, 5 steps) to 3.6 min (60 atoms, 16 k-points, 5 steps) on 16 vCPUs (AMD EPYC), summing to 8.3 min.", "Our DFT code, r²SCAN single point, 7 runs: from 31 s (12 atoms, 756 k-points) to 4.7 min (60 atoms, 30 k-points, cell with vacuum) on 16 vCPUs (AMD EPYC), summing to 11 min.", "Our DFT code, r²SCAN single point, 4 runs: from 31 s (6 atoms, 1,296 k-points) to 3.1 min (6 atoms, 1,380 k-points) on 4 vCPUs (Intel Xeon), summing to 6.7 min.", "Together these used 6.5 vCPU-hours.", "These runs were for 6 cuts of its faces together."]}}